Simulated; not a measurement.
{"formula": "ScOCl", "space_group": "Pmmn", "property": "point defect", "of": {"defect": "O on Cl's site"}, "method": {"name": "r²SCAN+rVV10 supercell at one k-point, searched from several starting structures in PBEsol, corrected for its size, and set against HSE06's band edges", "program": "VASP 6.6.1, with our DFT code for the band edges and the permittivity, and pydefect 0.10.1 for the correction"}, "notes": ["Charges from +1 to −1 were calculated, in a supercell of 48 atoms whose images lie 10.5 Å apart. There, at one mean-value k-point, away from Γ, VASP relaxed ten defect structures with PBEsol, and then, with r²SCAN+rVV10, the best at each charge that the defect held. A relaxation stops, often at its first step in the second functional, once it is predicted to gain under 4 meV more in the first or 8 meV in the second, and that gain is counted. One that runs out of steps may have up to 50 meV left. The size correction (after Kumagai and Oba) uses a static permittivity of 4.5 to 12.5 by axis.", "The remaining notes are on the crystal's structure and ground state.", "The gap in r²SCAN+rVV10 is typically 20 to 30% too narrow, by our tests."], "caution": "Some of these results are doubtful; see the notes after them.", "structure": {"origin_choice": 2, "cell": {"a": 3.46, "b": 3.941, "c": 8.097}, "sites": [["Sc", "2a", 0.25, 0.25, 0.1162], ["O", "2b", 0.25, 0.75, 0.0384], ["Cl", "2b", 0.25, 0.75, 0.6606]], "relaxed_in": "r²SCAN+rVV10", "starting_structure": "a calculated one from the Materials Cloud three-dimensional crystals database, as copied in the data set Massive Atomic Diversity"}, "values": {"host_band_gap_eV": 6.0, "stable_charges": [1, 0, -1], "transition_levels": [{"charges": "+1/0", "above_valence_band_eV": 1.1, "below_conduction_band_eV": 4.9}, {"charges": "0/-1", "above_valence_band_eV": 1.62, "below_conduction_band_eV": 4.38}], "formation_energy_with_fermi_level_at_valence_band_top_eV": {"+1": 1.5, "0": 2.6, "-1": 4.22}, "formation_energy_with_fermi_level_in_mid_gap_eV": 1.22, "growth_for_these_energies": {"favours_the_defect": "most", "chemical_potentials_from_elements_at_0_K_eV": {"O": -2.01, "Cl": -1.2}, "in_equilibrium_with": ["Cl₂ gas at 1000 K and 1 bar", "solid Sc₂O₃ from the Materials Project"]}, "opposite_growth": {"chemical_potentials_from_elements_at_0_K_eV": {"O": -6.28, "Cl": -3.17}, "in_equilibrium_with": ["solid ScCl₂ from Alexandria"], "adds_to_formation_energy_eV": 2.3}, "unpaired_electrons": {"+1": 0, "0": 1, "-1": 0}, "capture_of_a_carrier": {"charge_before": 0, "captures": "electron", "zero_phonon_line_eV": 4.38, "relaxation_energy_eV": 1.58, "mean_phonon_energy_meV": 54, "huang_rhys_factor": 29.3, "classical_barrier_to_nonradiative_capture_eV": 1.24, "emission_peak_if_radiative_eV": 2.8, "emission_width_at_300_K_eV": 0.78}}, "ground_state": {"method": "r²SCAN+rVV10", "program": "our DFT code", "energy_above_hull_meV_per_atom": 18, "magnetic_order": "none"}, "notes_on_the_results": {"notes": ["Aligned by the mean electrostatic potential, HSE06's valence-band top lies 0.55 eV below r²SCAN+rVV10's, and its conduction-band bottom 0.63 eV above r²SCAN+rVV10's, whose gap is 4.81 eV with the supercell's settings. Unless it is said below, a deep level stays put while those edges move, so its depth changes by that edge's shift.", "At a charge of −1, it has 2 Sc at 1.90 Å, where Cl had 2 Sc at 2.50 Å, and lies 0.6 Å off the site. At a charge of 0, with one unpaired electron and 75% of the atoms' spin on one O, it has 2 Sc at 2.04 Å and 1 O at 2.36 Å, where Cl had 2 Sc at 2.50 Å, and lies 0.7 Å off the site. At a charge of +1, it has 1 O at 1.53 Å and 2 Sc at 2.04 Å, where Cl had 2 Sc at 2.50 Å, and lies 1.3 Å off the site.", "At a charge of 0 the defect can capture an electron from the conduction-band bottom, which frees 4.38 eV. The atoms then move, by 2.5 amu^½ Å in mass-weighted distance, and give 1.58 eV to phonons, so the emission peaks at 2.80 eV. Of that relaxation, 0.37 eV is the correction for the cell's size, mostly for the ions' polarisation beyond it. The motion and its forces are only those within the cell. By the forces that set off that motion, the phonons' mean energy is 54 meV, and so the Huang–Rhys factor is 29. That makes the band 0.69 eV wide at half its height in the cold, and 0.78 eV at 300 K. The two states' parabolas cross 1.2 eV up, which is the classical barrier to capture without light. Any error in HSE06's gap passes into these energies. Stiff modes rule the phonons' mean energy, so the Huang–Rhys factor is a lower bound. The electron is taken from its band's edge, though by this method it first traps itself in this crystal, by 0.48 eV, which would lower the zero-phonon line by as much. In our tests in GaN, this method's emission peaks were 0.15 to 0.9 eV too low.", "Cl₂ and O₂ are taken as no richer than at 1000 K and 1 bar, and all else is at 0 K. With the Fermi level less than 1.78 eV below the conduction-band bottom its energy is below zero, so it would form until it had pushed the Fermi level back.", "Only the nearest neighbours are listed, so longer bonds may be left out. HSE06 often makes so wide a gap too narrow, by a few tenths of an eV or, in the widest, by over 2 eV, so levels may lie further from one edge or both than is given, and one just inside the true gap may be missed. The edges' error also passes into the formation energies of charged states, and of those with a shallow or localised carrier.", "The remaining notes are on the crystal's structure and ground state.", "The crystal lies 18 meV per atom above another structure of this formula, one built by analogy with a form of YOCl, in space group R-3m."], "on_the_method": {"known_error": "This sort of defect wasn't checked systematically, but donors' levels deeper than 0.1 eV were 0.4 eV from measured ones on average, and anion vacancies' 0.6 eV; formation energies were 0.5 eV off for Schottky and Frenkel pairs, nearly all in halides, and a like calculation of neutral oxygen vacancies was 0.8 eV off."}}, "run_times": {"this_property": ["Our DFT code, r²SCAN single point, 2 runs (6 atoms): 5 s (80 k-points) and 8 s (336 k-points) on 4 vCPUs (AMD EPYC).", "Our DFT code, r²SCAN single point with band energies, 2 runs (6 atoms, 80 k-points): 5 s (bands at 4 k-points) and 9 s (bands at 127 k-points) on 4 vCPUs (AMD EPYC).", "Our DFT code, HSE06 single point with band energies (6 atoms, 64 k-points, bands at 3 k-points): 24 s on 16 vCPUs (Intel Xeon).", "Our DFT code, r²SCAN single point with band energies (6 atoms, 216 k-points, bands at 4 k-points): 6 s on 4 vCPUs (Intel Xeon).", "Our DFT code, r²SCAN DFPT Γ-point phonons, permittivity and Born charges with their ground state (6 atoms, 80 k-points, further k-points of its own for the field's response): 29 s on 4 vCPUs (Intel Xeon).", "pydefect, finite-size charge corrections, 11 runs: 2 s each on 4 vCPUs, summing to 22 s.", "Its runs, timed or not, include those on the perfect crystal, and any on an element, but not those behind its hull of competing phases."]}}